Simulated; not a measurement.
{"formula": "YAlO3", "space_group": "Pnma", "property": "point defect", "of": {"defect": "Si on Al's site"}, "method": {"name": "HSE06 supercell at one k-point, with the atoms relaxed from where r²SCAN left them after a search in PBEsol, and corrected for its size, with r²SCAN's changes of energy in a larger supercell of 200 atoms", "program": "VASP 6.6.1, with our DFT code for the band gap and the permittivities, and pydefect 0.10.1 for the correction", "known_error": "Twenty donors' levels were 0.13 eV from measured ones on average, but the eight deeper than 0.1 eV were 0.3 off and the worst 1.2; those tests had no larger supercell and no relaxation in the hybrid."}, "notes": ["Charges from +1 to −3 were calculated, in a supercell of 80 atoms whose images lie 10.4 Å apart. There, at one mean-value k-point, away from Γ, VASP relaxed 26 defect structures with PBEsol, and then, with r²SCAN, the best at each charge that the defect held. A relaxation stops, often at its first step in the second functional, once it is predicted to gain under 4 meV more in the first or 8 meV in the second, and that gain is counted. One that runs out of steps may have up to 50 meV left. The size correction (after Kumagai and Oba) uses a static permittivity of 16.2 to 17.6 by axis.", "Only the nearest neighbours are listed, so longer bonds may be left out.", "The remaining notes are on the crystal's structure and ground state.", "The gap in r²SCAN is typically 20 to 30% too narrow, by our tests."], "caution": "Some of these results are doubtful; see the notes after them.", "structure": {"cell": {"a": 5.326, "b": 7.378, "c": 5.18}, "sites": [["Y", "4c", 0.0528, 0.25, 0.4879], ["Al", "4a", 0, 0, 0], ["O", "4c", 0.4783, 0.25, 0.584], ["O", "8d", 0.2066, 0.5443, 0.7063]], "relaxed_in": "r²SCAN", "starting_structure": "a calculated one from the Materials Project"}, "values": {"host_band_gap_eV": 7.43, "stable_charges": [1, -3], "transition_levels": [{"charges": "+1/-3", "above_valence_band_eV": 6.5, "below_conduction_band_eV": 0.93}]}, "ground_state": {"method": "r²SCAN", "program": "our DFT code", "energy_above_hull_meV_per_atom": 0, "magnetic_order": "none"}, "notes_on_the_results": {"notes": ["VASP then relaxed the perfect cell and six of the defect's structures in HSE06, on the same lattice. The perfect cell's atoms moved by up to 0.02 Å, which gained 0.04 eV, and the defect's structures were given the same moves beforehand. The valence-band top is the perfect cell's highest level, moved by r²SCAN's step from its k-point to the true top. The gap of 7.43 eV is HSE06's by our DFT code on r²SCAN's structure, plus the 0.07 eV by which relaxing widened it at the cell's k-point.", "With r²SCAN, VASP also relaxed the states that are stable or nearly so in a larger supercell, of 200 atoms whose images lie 13.8 Å apart, and corrected them likewise. That changed their energies by −0.02 eV at +1, −0.01 eV at 0, −0.15 eV at −1, −0.19 eV at −2 and −0.33 eV at −3. HSE06 wasn't run in that cell, and its energies at those charges are given the same changes.", "As the Fermi level rises through the gap, the defect's charge goes from +1 to −3. (+1/−3) lies 6.50 eV above the valence-band top and 0.93 eV below the conduction-band bottom. It takes more than one electron at once (negative U), and there the charge 0 lies 0.64 eV higher, −1 lies 0.35 eV higher and −2 lies 0.46 eV higher.", "Counting from the valence-band top, the study from r²SCAN's energies, in HSE06's gap of 7.36 eV on r²SCAN's structure, has (+1/−3) at 6.57 eV.", "At a charge of +1, it has 6 O at 1.82 Å, where Al had 6 O at 1.91 Å. At a charge of −3, it has 3 O at 1.80 to 1.99 Å, where Al had 6 O at 1.91 Å (of which 3 O are now 2.86 to 3.09 Å away), and lies 1.2 Å off the site, and one O atom has moved 0.8 Å away from the defect's site.", "At a charge of −1 it can rearrange, but the best such structure that was found misses being stable by 0.35 eV where it comes nearest: it has 3 O at 1.78 Å, where Al had 6 O at 1.91 Å (of which 3 O are now 2.35 to 2.43 Å away).", "The defect's own relaxation in HSE06 gained 0.02 eV at +1, 0.01 eV at 0, 0.03 eV at −1, 0.03 eV at −2 and 0.02 eV at −3.", "The following capture's numbers are only for information, and aren't settled, since one of its two states isn't counted as stable. At a charge of −3 the defect can capture a hole from the valence-band top, which frees 6.04 eV. The atoms then move, by 2.5 amu^½ Å in mass-weighted distance, and give 1.18 eV to phonons, so the emission peaks at 4.86 eV. Of that relaxation, 0.44 eV is the correction for the cell's size, mostly for the ions' polarisation beyond it. The motion and its forces are only those within the cell. By the forces that set off that motion, the phonons' mean energy is 60 meV, and so the Huang–Rhys factor is 20. That makes the band 0.63 eV wide at half its height in the cold, and 0.69 eV at 300 K. The two states' parabolas cross 5.0 eV up, which is the classical barrier to capture without light. Any error in HSE06's gap passes into these energies. This capture is at the level (−2/−3), 6.04 eV above the valence-band top and 1.39 eV below the conduction-band bottom. That isn't among the levels above, since the state at a charge of −2 misses being stable by 0.46 eV where it comes nearest. In that state, with one unpaired electron and 64% of the atoms' spin on one Y and one Si, it has 3 O at 1.77 to 1.90 Å, where Al had 6 O at 1.91 Å (of which 3 O are now 2.73 to 2.90 Å away), and lies 1.0 Å off the site.", "HSE06 often makes so wide a gap too narrow, by a few tenths of an eV or, in the widest, by over 2 eV, so levels may lie further from one edge or both than is given, and one just inside the true gap may be missed."]}, "run_times": {"this_property": ["Our DFT code, r²SCAN single point (20 atoms, 54 k-points): 7 s on 4 vCPUs (Intel Xeon 6975P-C).", "Our DFT code, HSE06 single point with band energies (20 atoms, 24 k-points, bands at 6 k-points): 25 s on 16 vCPUs (Intel Xeon 6975P-C).", "Our DFT code, r²SCAN single point with band energies (20 atoms, 96 k-points, bands at 4 k-points): 18 s on 4 vCPUs (Intel Xeon Platinum 8488C).", "Our DFT code, r²SCAN DFPT Γ-point phonons, permittivity and Born charges with their ground state (20 atoms, 54 k-points, further k-points of its own for the field's response): 4 s on one H100 GPU.", "pydefect, finite-size charge corrections, 46 runs: 1 to 4 s each on 4 vCPUs, summing to 1.8 min.", "Its runs, timed or not, include those on the perfect crystal, and the semilocal search for the defect's structures."]}}